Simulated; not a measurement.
{"formula": "MgRuBi", "space_group": "I4/mmm", "property": "Bader charges", "method": {"name": "r²SCAN, with Bader's analysis of the density", "program": "our DFT code", "known_error": "In our tests on over 100 crystals, our DFT code's and VASP's mean charges of an element differed by 0.01 e in the median, and by about 0.3 e at most, in perchlorates, where our DFT code's match a calculation with all the electrons."}, "notes": ["A Bader charge is not an oxidation state: in a salt it's usually smaller, and in an alloy it also counts how the atoms share the space.", "Our own script averages the atoms' charges, and gives any maximum of the density on a bond between two like atoms of a non-metal or metalloid to those atoms.", "Electrons between the atoms, as in an electride, count as an atom's unless the density has a maximum there.", "The values leave out spin–orbit coupling."], "structure": {"cell": {"a": 4.416, "c": 12.718}, "sites": [["Mg", "4e", 0, 0, 0.1205], ["Ru", "4c", 0, 0.5, 0], ["Bi", "4e", 0, 0, 0.3626]], "relaxed_in": "r²SCAN", "starting_structure": "a calculated one from the Alexandria database"}, "values": {"mean_charges_e": {"Mg": 1.57, "Ru": -1.06, "Bi": -0.51}, "mean_basin_volumes_Å3": {"Mg": 6.3, "Ru": 22.2, "Bi": 33.5}}, "ground_state": {"method": "r²SCAN", "program": "our DFT code", "energy_above_hull_meV_per_atom": 41, "magnetic_order": "none"}, "run_times": {"this_property": ["Our DFT code, r²SCAN single point with Bader charges (6 atoms, 800 k-points): 14 s on 4 vCPUs (AMD EPYC)."]}}